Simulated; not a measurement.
{"formula": "Zr2Si", "space_group": "I4/mcm", "property": "barrier to an atom's migration", "of": {"atom": "Zr", "mechanism": "vacancy", "path": "the easiest"}, "method": {"name": "r²SCAN in a supercell, on paths from nudged elastic bands in the learned potential PET-MAD", "program": "The DFT code, with UPET 0.3.1 and ASE 3.30 for the paths"}, "notes": ["The barrier is the least energy, above the lowest form of one isolated vacancy, at which the hops that were found join into an endless path. The energy to make the vacancy, its binding to other defects, and zero-point motion are left out.", "The supercell has 48 atoms and repeats every 10.6 Å, with the crystal's lattice held. The vacancy is neutral, since the crystal is a metal.", "The potential's own values and the size corrections come from structures that the learned potential PET-MAD relaxed and DFT didn't. The potential was trained on r²SCAN.", "Each energy has its own size correction, for the strain between the defect and its periodic copies, which the potential finds in a cell of 288 atoms.", "The search follows a limited number of forms and hops, and can miss a lower path.", "Fixed settings of the search for hops, unless a run says otherwise: BFGS relaxes the defect's forms to 0.015 eV/Å or for 150 steps, whichever comes first. A band starts with 5 to 9 images between its ends, and has springs of 1 eV/Å² and the improved tangent. FIRE moves it to 0.3 eV/Å or for 25 steps, and then, with its top image climbing and looser limits for the others, to 0.04 eV/Å or for 80 steps. A band that passes a resting place is split there. A top image that hasn't settled is then moved on its own, by BFGS. A hop is given up if its ends relax to other places, if over 0.12 eV/Å is left on its top image, or if an atom jumps over 2.2 Å between images. In a larger cell BFGS relaxes each form and saddle to 0.01 eV/Å or for 110 steps, with a saddle kept from moving along its band. Any band still running 120 minutes into the search is stopped, and so is any relaxation at 180 minutes.", "Fixed settings of DFT's correction of a hop: it takes up to 10 quasi-Newton steps, which start from the potential's force constants and move no atom over 0.2 Å. They end once the next is predicted to change the energy by under 0.02 eV, or 0.06 after the last that is allowed, and that change is added. A saddle whose first forces reach 0.15 eV/Å (rms) is also tested by a step off it, if any step is left."], "structure": {"cell": {"a": 6.628, "c": 5.298}, "sites": [["Zr", "8h", 0.1575, 0.6575, 0], ["Si", "4a", 0, 0, 0.25]], "relaxed_in": "r²SCAN", "starting_structure": "a measured one from the Crystallography Open Database"}, "values": {"barrier_eV": 1.73, "path_crosses_the_crystal": "in the (1 −1 0) plane", "hops_calculated_in_DFT": [{"between": "two Zr sites", "length_Å": 3.17, "saddle_above_the_lowest_form_eV": 1.73}], "neighbours_of_the_moving_atom": {"at_the_limiting_saddle": "2 Si at 2.62 Å and 4 Zr at 3.14 Å", "nearest_other_atom_there": "Si at 3.46 Å", "nearest_Si_there_had_they_not_moved": "2.34 Å", "nearest_Si_when_it_is_on_its_lattice_site": "4 at 2.83 Å"}, "size_correction_in_the_barrier_eV": 0.01, "by_the_learned_potential_alone": {"barrier_eV": 1.77, "energies_along_the_limiting_hop_without_size_correction_eV": [0.0, 0.39, 1.26, 1.76, 1.33, 0.44, 0.0], "limiting_hop_bows_by_Å": 0.0}}, "ground_state": {"method": "r²SCAN", "program": "dft", "energy_above_hull_meV_per_atom": 0, "magnetic_order": "none"}, "notes_on_the_results": {"notes": ["The path that was followed crosses the crystal along c. With other hops, which only the potential followed here and puts no higher than the limiting one, a path crosses the crystal in the (1 −1 0) plane. Only hops between Zr's own sites were tried, though in an alloy a path through another element's may be lower.", "On the potential's vacancy and saddle, r²SCAN found forces of 0.11 eV/Å (rms). Relaxing them in r²SCAN moved atoms by up to 0.04 Å. That took 1 step for the vacancy and 1 step for the saddle.", "No barrier is given for all three directions, since the lowest path that was found between Zr's own sites needs a hop of 3.37 Å, while Si's lie 2.83 Å from them, so that a cycle of jumps through those, which isn't tried, may be lower.", "In the supercell the potential has 1.76 eV for the saddle that limits its own easiest path, and on the same structures, with no atom moved, a second potential, PET-OMat, has 1.87 eV."]}, "run_times": {"this_property": ["The learned potential PET-MAD, relaxations and nudged elastic bands for a vacancy's hops (47 atoms, at least 4 paths, minima and saddles relaxed again with 287 atoms): 68 s on 16 vCPUs (Intel Xeon).", "The learned potential PET-MAD, finite-difference Hessian to precondition DFT's steps, 2 runs (47 atoms): 40 s each on 4 vCPUs (AMD EPYC).", "r²SCAN single point, 4 runs (47 atoms, 4×4×4 k-mesh): 30 to 49 s each on 16 vCPUs (AMD EPYC), summing to 2.5 min.", "Together these used 63 vCPU-minutes."]}}